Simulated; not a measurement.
{"formula": "Sc3ZrCo8", "space_group": "R3m", "property": "orbital make-up of the electronic states", "method": {"name": "r²SCAN, with Löwdin's projections of the states", "program": "our DFT code", "known_error": "In our tests on 61 crystals, our DFT code and VASP agreed within 0.05 eV on a centre and 1 point on a share nine times in ten, but another choice of orbitals often changes a share by 10 to 60% of itself, and typically moves a centre by 0.1 eV, or by 0.3 for an early metal's d and 0.7 for a metal's p."}, "notes": ["Our DFT code projects the states on free atoms' orbitals, made orthogonal by Löwdin's method, and our own script averages over energy, so counts and shares are approximate.", "A shell's centre is the mean energy of the middle 80% of its filled states, over all its element's atoms, and its marks are the means around their 10% and 90% points. Its count includes its share of the bonds, so a formally empty shell has one too.", "Energies are from the Fermi level, and states are counted down to −12 eV, or −17 for Sc 3d and Zr 4d. A shell may have gaps between its marks, so its centre is a mean and needn't be a level. Weight in a distant band can pull a mark far out, and the centre too.", "Densities of states are of both spins, and are converged to about 5%, except beside narrow peaks and in dips. Those at the Fermi level are averaged over about 0.1 eV, so beside a steep edge they take in its tail.", "The rest of the states lies in shells that aren't named, such as most elements' outer s, or in no orbital, as between the atoms. Most metals' empty p shells aren't projected on, so their neighbours' counts and shares take in part of that weight.", "The d shell of Sc is wide enough to take in part of the neighbours' states, so its weight in the filled states and at the Fermi level can be too high.", "The remaining notes are on the crystal's structure and ground state.", "r²SCAN puts the magnetic metals Cr, Fe and Co too low in energy beside many of their compounds, so one that has been made can seem unstable, most of all where that element is among its competing phases.", "r²SCAN can give a metal moments that are too large, or that the real one lacks, and can choose the wrong order."], "values": {"filled_shells": {"Sc 3d": {"electrons_per_atom": 2.0, "centre_eV": -2.25, "lower_mark_eV": -4.4, "upper_mark_eV": -0.6}, "Zr 4d": {"electrons_per_atom": 3.2, "centre_eV": -2.59, "lower_mark_eV": -4.6, "upper_mark_eV": -0.7}, "Co 3d": {"electrons_per_atom": 7.8, "centre_eV": -2.43, "lower_mark_eV": -4.0, "upper_mark_eV": -0.8}}, "states_at_the_fermi_level_per_eV_per_atom": 0.96, "mean_states_per_eV_per_atom_in_ranges_from_the_fermi_level": {"−1.5 to 0 eV": 0.96, "−0.3 to 0 eV": 1.08, "0 to 0.3 eV": 0.69, "0 to 1.5 eV": 1.1}, "shares_at_the_fermi_level_percent": {"Co 3d": 67, "Sc 3d": 12, "Zr 4d": 6, "the rest": 15}, "states_at_the_fermi_level_per_eV_per_atom_of_its_element": {"Sc 3d": 0.46, "Zr 4d": 0.68, "Co 3d": 0.96}}, "structure": {"cell": {"a": 4.88, "c": 23.907}, "sites": [["Sc", "3a", 0, 0, 0], ["Sc", "3a", 0, 0, 0.1242], ["Sc", "3a", 0, 0, 0.4977], ["Zr", "3a", 0, 0, 0.6233], ["Co", "3a", 0, 0, 0.3115], ["Co", "3a", 0, 0, 0.8112], ["Co", "9b", 0.1665, 0.8335, 0.8948], ["Co", "9b", 0.1667, 0.8333, 0.3945]], "relaxed_in": "r²SCAN", "starting_structure": "a calculated one from the Alexandria database"}, "ground_state": {"method": "r²SCAN", "program": "our DFT code", "energy_above_hull_meV_per_atom": 7, "magnetic_order": "ferromagnetic"}, "notes_on_the_results": {"notes": ["Within 1.5 eV of the Fermi level the density of states, per eV and atom and averaged over about 0.1 eV, is highest (1.84) at +0.90 eV. Within 1.5 eV of the Fermi level it is lowest (0.45) at +0.30 eV."]}, "run_times": {"this_property": ["Our DFT code, r²SCAN single point with density of states (12 atoms, 9×9×9 k-mesh, 16×16×16 k-mesh for the density of states, spin-polarised): 3.6 min on 16 vCPUs (AMD EPYC)."]}}